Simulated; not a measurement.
{"formula": "SrPd(SO4)2", "space_group": "R-3", "property": "band gap", "method": {"name": "HSE06, without phonons or spin–orbit coupling", "program": "dft", "known_error": "In our one test on a magnet of a 4d or 5d metal HSE06's gap was about 2 eV wider than the measured one, and in 44 magnetic insulators of 3d metals it missed by 0.7 eV on average."}, "notes": ["Whether the gap is direct is judged in the zone of the magnetic cell, which is twice as large as the crystal's primitive cell and folds its bands.", "Excitations within a partly filled d shell can absorb light far below this gap.", "The remaining notes are on the crystal's structure and ground state.", "r²SCAN can choose the wrong magnetic order, or give one to a crystal that really has none."], "values": {"band_gap_eV": 3.49, "gap_type": "indirect", "least_direct_gap_eV": 3.55}, "structure": {"cell": {"a": 4.862, "c": 21.516}, "sites": [["Sr", "3a", 0, 0, 0], ["Pd", "3b", 0, 0, 0.5], ["S", "6c", 0, 0, 0.2504], ["O", "6c", 0, 0, 0.3193], ["O", "18f", 0.0142, 0.2971, 0.7707]], "relaxed_in": "r²SCAN", "starting_structure": "a calculated one from the Alexandria database"}, "ground_state": {"method": "r²SCAN", "program": "dft", "energy_above_hull_meV_per_atom": 39, "band_gap_eV": 1.95, "magnetic_order": "antiferromagnetic"}, "run_times": {"this_property": ["HSE06 single point with band energies (24 atoms, 30 k-points, bands at 8 k-points, spin-polarised): 86 s on 16 vCPUs (AMD EPYC)."]}}